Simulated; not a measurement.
{"formula": "Sr2TiRuO6", "space_group": "Fm-3m", "property": "band gap", "method": {"name": "HSE06, without phonons or spin–orbit coupling", "program": "dft", "known_error": "In our one test on a magnet of a 4d or 5d metal HSE06's gap was about 2 eV wider than the measured one, and in 44 magnetic insulators of 3d metals it missed by 0.7 eV on average."}, "notes": ["The least direct gap is taken within one spin.", "HSE06's band edges were sought on its k-mesh, at points where the ground state's bands lie at or near their edges, and where its own levels pointed to a narrower gap. So a place that symmetry doesn't fix is usually taken from those bands, and is only rough.", "Coordinates of k are in the reciprocal axes of the conventional cell.", "The remaining notes are on the crystal's structure and ground state.", "Without a U, r²SCAN can turn an insulating oxide or halide with moments into a metal.", "r²SCAN can give a metal moments that are too large, or that the real one lacks, and can choose the wrong order."], "caution": "Some of these results are doubtful; see the notes after them.", "values": {"band_gap_eV": 0.34, "gap_type": "indirect", "valence_top_at": "W", "conduction_bottom_at": "Γ", "least_direct_gap_eV": 1.47, "least_direct_gap_at": "near k = (0.4, 0.4, 0)"}, "structure": {"cell": {"a": 7.831}, "sites": [["Sr", "8c", 0.25, 0.25, 0.25], ["Ti", "4a", 0, 0, 0], ["Ru", "4b", 0.5, 0.5, 0.5], ["O", "24e", 0.2486, 0, 0]], "relaxed_in": "r²SCAN", "starting_structure": "a calculated one from the Alexandria database"}, "ground_state": {"method": "r²SCAN", "program": "dft", "energy_above_hull_meV_per_atom": 0, "band_gap_eV": 0.0, "magnetic_order": "ferromagnetic"}, "notes_on_the_results": {"notes": ["Both edges belong to the minority spin.", "HSE06's state is the lower of two that were found with the d or f orbitals filled differently, by 15 meV per atom.", "HSE06 can hold up moments and open a false gap in a compound of a 4d or 5d metal that is really a metal, as many ruthenates and molybdates are.", "The remaining notes are on the crystal's structure and ground state.", "The Ru ions lie on a symmetry axis and, by a rough count from the net moment, may have their d level partly filled. Uniform strains that split it led to no clearly lower state, but no run started from a Jahn–Teller distortion that alternates from ion to ion. So r²SCAN could have missed a gap that needs such a distortion, or an order of the orbitals or charges.", "The ground state leaves out spin–orbit coupling, which is strong on Ru, and can change or remove the moments, and with them the order and any gap."]}, "run_times": {"this_property": ["HSE06 single point with band energies, 2 runs (10 atoms, 5×5×5 k-mesh, bands at 7 k-points, spin-polarised): 28 to 66 s each on 16 vCPUs (AMD EPYC).", "PBEsol+U single point, 3 runs (10 atoms, 3×3×3 k-mesh, spin-polarised): 4 to 5 s each on 4 vCPUs (AMD EPYC), summing to 13 s.", "PBEsol+U search for the lowest filling of the orbitals (10 atoms, 3×3×3 k-mesh, spin-polarised, light settings): 62 s on 4 vCPUs (AMD EPYC).", "PBEsol+U single point (10 atoms, 3×3×3 k-mesh, spin-polarised): 6 s on 4 vCPUs (AMD EPYC).", "Together these used 30 vCPU-minutes."]}}